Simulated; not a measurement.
{"formula": "EuBiW2O9", "space_group": "Pnma", "property": "relaxed structure and ground state", "method": {"name": "RPBE", "program": "dft", "in_general": "The crystal is relaxed with density functional theory in a plane-wave PAW code, using RPBE, a GGA functional, with spin. DFT starts from a learned potential's guess (PET-MAD or PET-OMat) where that lies near the starting structure, and from the starting structure too where the guess goes far. A few collinear magnetic orders are tried wherever a moment survives, and the relaxation keeps the starting symmetry unless such an order lowers it. All this is at 0 K, for perfectly ordered crystals, without zero-point energy, spin–orbit coupling, a Hubbard U or long-range dispersion forces.", "caveats": ["The ground state's runs didn't search the filling of the open d or f shell, so a state of lower energy, perhaps with a gap, may have been missed."]}, "notes": ["Eu's 4f electrons are in the valence. Functionals often place such levels poorly, and we haven't tested RPBE on them."], "caution": "Some of these results are doubtful; see the notes after them.", "structure": {"cell": {"a": 33.393, "b": 5.795, "c": 4.099}, "sites": [["Eu", "4c", 0.1683, 0.25, 0.2268], ["Bi", "4c", 0.0251, 0.25, 0.8053], ["W", "4c", 0.2938, 0.25, 0.2956], ["W", "4c", 0.4203, 0.25, 0.7876], ["O", "4c", 0.2412, 0.25, 0.2205], ["O", "4c", 0.2975, 0.25, 0.7314], ["O", "4c", 0.4263, 0.25, 0.2239], ["O", "8d", 0.0296, 0.5235, 0.224], ["O", "8d", 0.1123, 0.5077, 0.2275], ["O", "8d", 0.1797, 0.0219, 0.7219]], "relaxed_in": "RPBE", "starting_structure": "a measured one from the Crystallography Open Database", "before_relaxation": {"space_group": "Pnma", "cell": {"a": 32.295, "b": 5.652, "c": 3.985}, "sites": [["Eu", "4c", 0.1667, 0.25, 0.2364], ["Bi", "4c", 0.0276, 0.25, 0.794], ["W", "4c", 0.294, 0.25, 0.3002], ["W", "4c", 0.422, 0.25, 0.7976], ["O", "4c", 0.2414, 0.25, 0.226], ["O", "4c", 0.2984, 0.25, 0.742], ["O", "4c", 0.4269, 0.25, 0.243], ["O", "8d", 0.0281, 0.5237, 0.2357], ["O", "8d", 0.1114, 0.5047, 0.2329], ["O", "8d", 0.1788, 0.0254, 0.7294]]}}, "values": {"volume_Å3_per_atom": 15.26, "density_g_per_cm3": 7.31, "formation_energy_eV_per_atom": -2.047, "band_gap_eV": 0.0, "magnetic_order": "ferromagnetic", "net_spin_moment_μB_per_formula_unit": 6.02, "largest_atomic_spin_moment_μB": 6.05}, "measured": ["The calculation began from the structure of COD 7016236 (Li et al., Dalton Transactions, 2011, doi:10.1039/c1dt10460h)."], "notes_on_the_results": {"notes": ["Relaxed EuBiW₂O₉: space group Pnma, 52 atoms in the primitive cell, 15.26 Å³ per atom, 7.31 g/cm³", "Neighbours: Eu has 7 O at 2.39 to 2.48 Å [2 more O at 3.12 Å]. Bi has 6 O (2 at 2.25, 2 at 2.34 and 2 at 2.87 Å) [2 more O at 3.34 Å]. W1 has 5 O (4 at 1.78 to 1.83 and 1 at 2.32 Å) [WO₅ trigonal bipyramid]. W2 has 6 O (3 at 1.79 to 1.80 and 3 at 2.14 to 2.32 Å) [WO₆ octahedron, uneven bonds, angles 76 to 103°]. O1 and O5 have 1 W at 1.78 to 1.79 Å and 1 Eu at 2.39 to 2.44 Å. O2 and O3 have 2 W (1 at 1.79 to 1.80 and 1 at 2.32 Å) (169 to 173° apart). O4 has 1 W at 2.14 Å and 3 Bi (1 at 2.25, 1 at 2.34 and 1 at 2.87 Å). O6 has 1 W at 1.83 Å and 2 Eu at 2.45 and 2.48 Å. The shortest Bi–W distance is 3.52 Å, Eu–W 3.62 Å and Bi–Bi 3.71 Å.", "DFT ends in this structure both from the starting structure and from a learned potential's guess.", "Formation energy: −2.047 eV per atom, from hcp Eu (space group P6_3/mmc, ferromagnetic in RPBE; RPBE puts this form 24 meV per atom lower than bcc Eu), rhombohedral Bi (space group R-3m), bcc W (space group Im-3m) and O₂ molecules.", "A moment of about 6 μB marks Eu as trivalent, or nearly so. The real trivalent ion has no moment in its ground state, since its orbital moment, which is left out here, cancels its spin. Functionals also tend to put its one empty majority-spin 4f level too low, which can make a gap far too narrow.", "Magnetism: undecided, since the lowest states are too close to rank with confidence. One has opposed spins and no net moment, and the results here are for another, which is ferromagnetic, with a net moment of 6.02 μB per formula unit (μ₀M = 0.354 T). The moments within atomic spheres, whose radii are about 0.4 of each atom's shortest bond and so grow with it, are Eu 6.05, O6 −0.04 μB.", "This is the lowest state found from 14 collinear starts. On the structure relaxed from parallel spins, rougher runs with fewer k-points give the states these energies in meV per Eu, by the share of Eu–Eu pairs that are opposed: parallel, 0; none at 4.10 Å, none at 5.80 Å, none at 6.51 Å and all at 11.75 Å, +0.7; none at 4.10 Å, none at 5.80 Å, all at 6.51 Å and none at 11.75 Å, +1.1; none at 4.10 Å, none at 5.80 Å, all at 6.51 Å and all at 11.75 Å, +1.7; all at 4.10 Å, none at 5.80 Å, half at 6.51 Å and none at 11.75 Å, +5.2. With the full k-points, and relaxed only where that promised a gain, the best other state lies 0.4 meV per Eu higher. The list leaves out further states, from +2.2 up.", "Band gap (RPBE): none, or under 0.05 eV. Its Fermi level lies about 0.2 eV below a gap of about 2.8 eV, with 4 holes between them for every 52 atoms. The density of states at the Fermi level, averaged over about 0.1 eV, is 0.52 per eV per atom. Its spin polarisation is 82%, in favour of the majority spin. It is on the verge of being a half-metal, and isn't counted as one: the minority spin has a gap of 3.06 eV, with the Fermi level within 0.05 eV of its lower edge."], "on_the_method": {"caveats": ["A moment of about 6 μB marks Eu as trivalent, or nearly so. The real trivalent ion has no moment in its ground state, since its orbital moment, which is left out here, cancels its spin. Functionals also tend to put its one empty majority-spin 4f level too low, which can make a gap far too narrow."]}}, "run_times": {"this_calculation": ["The learned potential PET-OMat, first guess at the structure, which DFT may not use (52 atoms): 15 s on 4 vCPUs (AMD EPYC).", "RPBE single point, 21 runs (spin-polarised): from 20 s (52 atoms, 20 k-points) to 6.0 min (104 atoms, 60 k-points) on 16 vCPUs, summing to 25 min.", "RPBE relaxation, 3 runs (52 atoms, spin-polarised): from 39 s (35 k-points, 4 steps) to 4.9 min (60 k-points, 8 steps) on 16 vCPUs, summing to 7.0 min.", "RPBE single point with band energies, 2 runs (52 atoms, 120 k-points, spin-polarised): 99 s (bands at 22 k-points) and 2.4 min (bands at 100 k-points) on 16 vCPUs (AMD EPYC).", "Together these used 9.6 vCPU-hours."]}}